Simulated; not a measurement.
{"formula": "Tl3Ba2USe6", "space_group": "C2/m", "property": "Bader charges", "method": {"name": "r²SCAN+rVV10, with Bader's analysis of the density", "program": "our DFT code", "known_error": "In our tests on over 100 crystals, our DFT code's and VASP's mean charges of an element differed by 0.01 e in the median, and by about 0.3 e at most, in perchlorates, where our DFT code's match a calculation with all the electrons."}, "notes": ["A Bader charge is not an oxidation state: in a salt it's usually smaller, and in an alloy it also counts how the atoms share the space.", "Our own script averages the atoms' charges, and gives any maximum of the density on a bond between two like atoms of a non-metal or metalloid to those atoms.", "The values leave out spin–orbit coupling.", "The remaining notes are on the crystal's structure and ground state.", "A partly filled 5f shell has several states in r²SCAN, and a calculation can end in one that is up to 0.1 eV per atom above the lowest, with another gap and another ranking of the magnetic orders.", "The ground state's moments on uranium are the spins alone, without the orbital moments that spin–orbit coupling brings. The real moments on uranium, and their order, may be quite different, or they may vanish.", "r²SCAN puts the filled 5f levels of uranium too high and the empty ones too low, so the real gap may be much wider than r²SCAN's.", "With spin–orbit coupling a gap in r²SCAN+rVV10 is usually too narrow, so it needn't be nearer the real one than the gap without.", "r²SCAN+rVV10 can choose the wrong magnetic order, or give one to a crystal that really has none."], "caution": "The crystal's structure or ground state is in some doubt; see the notes after the results.", "values": {"mean_charges_e": {"Tl": 0.54, "Ba": 1.44, "U": 1.99, "Se": -1.08}, "mean_basin_volumes_Å3": {"Tl": 33.4, "Ba": 28.1, "U": 20.0, "Se": 36.2}}, "structure": {"cell": {"a": 7.886, "b": 13.531, "c": 7.809, "beta": 109.12}, "sites": [["Tl", "2a", 0, 0, 0], ["Tl", "4g", 0, 0.3336, 0], ["Ba", "4h", 0, 0.1659, 0.5], ["U", "2d", 0, 0.5, 0.5], ["Se", "4i", 0.2877, 0, 0.7278], ["Se", "8j", 0.2157, 0.3566, 0.7152]], "relaxed_in": "r²SCAN+rVV10", "starting_structure": "a calculated one from the Alexandria database"}, "ground_state": {"method": "r²SCAN+rVV10", "program": "our DFT code", "energy_above_hull_meV_per_atom": 0, "magnetic_order": "antiferromagnetic"}, "notes_on_the_results": {"notes": ["The remaining notes are on the crystal's structure and ground state.", "The ground state's band edges weren't searched for again with spin–orbit coupling, so its gap with that may be too wide."]}, "run_times": {"this_property": ["Our DFT code, r²SCAN+rVV10 single point with Bader charges (24 atoms, 54 k-points, spin-polarised): 2.1 min on 16 vCPUs (AMD EPYC)."]}}